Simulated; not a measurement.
{"property": "core-level binding energies and their shifts (XPS)", "surface": "bare GaN(10-10)", "species": "SiHMe3 (trimethylsilane), after a reaction on the surface. It is split into C2H7Si (bonded to the surface's N) and CH3 (bonded to the surface's Ga). Within the adsorbate 1 Si–C bond opened.", "structure_from": "r²SCAN+rVV10 in our DFT code relaxed it, after a search with a learned potential. That search was for the whole adsorbate and met this product on the way, so other products may lie lower, and the barrier to it wasn't calculated. In that functional it lies at -2.74 eV from the clean slab and the free adsorbate.", "series": ["Core levels of the products of the adsorption of trimethylsilyl compounds, Me3SiX, on bare GaN(10-10), changing the group X", "Core levels of the products of the adsorption of the methylsilanes on bare GaN(10-10), changing the number of methyl groups", "Core levels of the products of the adsorption of SiHMe3 on the bare nonpolar faces of hexagonal semiconductors, changing the compound"], "slab": "The slab was cut from the bulk crystal, with 4 bilayers and a bare, relaxed back. The lowest 2 are held. Here its cell has 48 Ga, 48 N, Si, 10 H and 3 C in all, on 0.99 nm², which makes 1.01 of the added species per nm².", "definition": "A binding energy is the energy that takes one electron out of that atom's core shell, with the other electrons relaxed and the nuclei held, as in the main line of an X-ray photoelectron spectrum (XPS). It counts from the clean face's vacuum level, with the substrate's own lines held where they are on the clean face, as spectra are aligned in practice. A measured spectrum counts from the sample's Fermi level, and so lies several eV lower, so it's the distances between the lines here, the substrate's included, that compare with one. A shift is this line less the other, so that a positive one is a higher binding energy. Its initial-state part is the change in the depth of the shell's Kohn–Sham level without a hole, and its final-state part is the rest, which is negative where the hole is better screened. Satellites, multiplets and vibrations are left out.", "method": "Plane-wave PAW DFT in VASP 6.6.1, in r²SCAN, HSE06 and PBEsol, all on that one structure, with a cutoff of 450 eV, real-space projectors, Gaussian smearing of 0.05 eV, the Γ point, and the Coulomb kernel cut off across the vacuum. The PAW files are Ga_d, N_GW, Si_GW, H and C. Each energy is the difference of two self-consistent total energies, with and without the hole (ΔSCF). The hole is spherical and has no spin, and the rest of the core is frozen. The runs have no spin. The electron leaves the slab. Our own classical correction turns the thin slab, with a hole in every cell, into a thick solid with one hole. It treats the hole as a charge in a layered dielectric (after Komsa and Pasquarello, Phys. Rev. Lett. 110, 095505, 2013), whose permittivity is the slab's own answer to a field in r²SCAN. With a hole the bands' fillings are held, with few or no empty bands, so VASP's warnings of too few bands and of their order are expected. The energy is minimised until a step gains under 3 meV, or for at most 16 steps (twice, if those still gain over 30), in PBEsol from the ground state's orbitals, and then in each other functional from the last one's. That aims at the state which grows out of the ground state, though where the hole pulls an empty level down, electrons can drift into it. Charges are Bader's, from critic2, and count the hole's own. They're only a rough guide to a shift, since a hole makes its atom's basin swell, and the border between two atoms of one element moves easily. So a species' gain of Bader electrons overstates what the hole draws from the slab, most of all where its atom is bonded to the surface. A bond here is a distance within about 0.4 Å of the sum of two covalent radii. For H that is 0.3 Å, so a line's fragment may be named without an H that bridges to the surface.", "scale": "The calculation gives only differences, so each functional is made to match one measured line of each element, which no shift depends on: Si 2p3/2 at 107.1 eV in SiH4 gas (our estimate from the 107.3 eV that Ozaki et al., 2016 give for Si 2p, which we take for the doublet's centre); C 1s at 290.84 eV in CH4 gas (as given by Wang and Chong, 2025); Ga 2p3/2 at 1116.4 eV from the Fermi level in gallium (as given by the X-Ray Data Booklet), with HSE06 made to match r²SCAN on GaMe3 gas instead; N 1s at 405.52 eV in NH3 gas (as given by Jana and Herbert, 2023). ", "known_errors": "Our lab check was on OH, water and small molecules on oxides, half of them on TiO₂. r²SCAN missed 14 measured shifts between two lines of one element in one sample by 0.30 eV on average, or 11% of their mean size (HSE06 by 0.31 eV and PBEsol by 0.29 eV), and by 1.1 at most, and had the right sign in 14 of the 14 of 0.2 eV or more. It missed 4 distances between lines of unlike elements by 0.34 eV on average, or 0.16% (HSE06 by 0.26 eV and PBEsol by 0.53 eV), and by 0.5 at most. That met our own marks. It had no case like this one, with such a species on this sort of substrate, so these values' errors may be larger. The scale of Ga is set in a metallic crystal, and carries over to other materials less well. On such scales r²SCAN's binding energies of gases were off from measurements by -0.1 to +0.1 eV for Sn, -1.2 to -0.3 eV for Ti, -1.1 to -0.3 eV for Cr, +0.3 to +0.4 eV for Fe and +0.2 to +0.9 eV for Co (at most 0.3%), and no other element was tested. A distance between such a line and another element's has that error too, and shifts between like compounds should be surer. On the molecules by which we chose the PAW files, r²SCAN's shifts differed on average from those of all-electron PySCF, whose whole core relaxes, by 0.18 eV for Si (7%; 6 molecules; 0.11 eV in the final-state part alone), 0.05 eV for C (1%; 10 molecules; 0.03 eV in the final-state part alone), 0.04 eV for Ga (2%; 4 molecules; 0.29 eV in the final-state part alone) and 0.04 eV for N (1%; 8 molecules; 0.02 eV in the final-state part alone). In tests on a few insulators and semiconductors, a line moved by 0.03 eV on average and 0.16 at most with the holes twice as far apart, at the same coverage (21 holes, in PBEsol); by 0.03 eV on average and 0.10 at most with a thicker slab (9 holes, in PBEsol); by 0.01 eV on average and 0.08 at most with a finer k-mesh (15 holes, in PBEsol); by 0.03 eV on average and 0.13 at most with a cutoff of 600 eV and exact projectors (9 holes, in r²SCAN). Between our thin slabs of one compound, the distance of the substrate's own lines from each other varies by up to about 0.4 eV (0.7 in SrTiO₃). No shift of a surface species from a free molecule was checked against measurements, and such a one also has the error of the face's vacuum level. The lines are for this coverage, and include the field of the species in the other cells. In three PBEsol tests outside metals, a quarter of the coverage moved a line by 0.14 to 0.37 eV, or 14 to 27% of the species' change to the vacuum level. A line also depends on its structure: bonds 0.02 Å shorter moved one molecule's Hf 4f by 0.22 eV.", "substrate": {"about": "Its own lines are of a hole on one atom near the clean slab's middle, which is only 5 Å under its outermost atoms, moved by their initial-state shifts to the mean of that element's atoms there.", "binding_energy_eV": {"Ga 2p3/2": {"r²SCAN": 1121.56, "HSE06": 1121.52, "PBEsol": 1121.49}, "N 1s": {"r²SCAN": 401.79, "HSE06": 401.79, "PBEsol": 402.08}}, "electronic_permittivity_in_the_slab's_middle_in_r²SCAN": 5.9, "change_of_the_vacuum_level_from_the_clean_face's_in_r²SCAN_eV": -0.57}, "lines": [{"line": "Si 2p3/2", "atom": "Si1", "which_is": "Si in C2H7Si, bonded to H and 2 C, and to N of the surface", "atoms_like_it_with_itself": 1, "bond_lengths_ang": {"H": [1.58], "C": [1.85, 1.86], "surface N": [1.74]}, "height_over_the_clean_face's_outermost_heavy_atom_ang": 1.7, "binding_energy_eV": {"r²SCAN": 106.06, "HSE06": 106.1, "PBEsol": 106.03}, "shifts": [{"from": "free SiHMe3's Si bonded to H and 3 C", "eV": {"r²SCAN": 0.09, "HSE06": 0.12, "PBEsol": 0.03}, "initial-state_part_in_r²SCAN_eV": 1.84, "final-state_part_in_r²SCAN_eV": -1.75}], "in_r²SCAN": {"bader_charge_without_and_with_the_hole_e": [2.79, 2.01], "species'_gain_of_bader_electrons_with_the_hole": 0.45, "correction_for_the_hole's_images_already_included_eV": 3.44}}, {"line": "C 1s", "atom": "C2", "which_is": "C in CH3, bonded to 3 H, and to Ga of the surface", "atoms_like_it_with_itself": 1, "bond_lengths_ang": {"H": [1.09, 1.09, 1.09], "surface Ga": [1.97]}, "height_over_the_clean_face's_outermost_heavy_atom_ang": 2.0, "binding_energy_eV": {"r²SCAN": 288.53, "HSE06": 288.5, "PBEsol": 288.64}, "shifts": [{"from": "free SiHMe3's C bonded to 3 H and Si", "eV": {"r²SCAN": -1.39, "HSE06": -1.44, "PBEsol": -1.35}, "initial-state_part_in_r²SCAN_eV": 0.39, "final-state_part_in_r²SCAN_eV": -1.78}], "in_r²SCAN": {"bader_charge_without_and_with_the_hole_e": [-0.4, -1.23], "species'_gain_of_bader_electrons_with_the_hole": 0.37, "correction_for_the_hole's_images_already_included_eV": 3.51}}, {"line": "C 1s", "atom": "C3", "which_is": "C in C2H7Si, bonded to 3 H and Si", "atoms_like_it_with_itself": 2, "bond_lengths_ang": {"H": [1.09, 1.09, 1.09], "Si": [1.85]}, "height_over_the_clean_face's_outermost_heavy_atom_ang": 2.8, "binding_energy_eV": {"r²SCAN": 289.28, "HSE06": 289.28, "PBEsol": 289.33}, "shifts": [{"from": "free SiHMe3's C bonded to 3 H and Si", "eV": {"r²SCAN": -0.64, "HSE06": -0.65, "PBEsol": -0.66}, "initial-state_part_in_r²SCAN_eV": 0.8, "final-state_part_in_r²SCAN_eV": -1.44}], "in_r²SCAN": {"bader_charge_without_and_with_the_hole_e": [-0.83, -1.44], "species'_gain_of_bader_electrons_with_the_hole": 0.19, "range_of_the_like_atoms'_initial-state_shifts_from_this_one_eV": [0.0, 0.07], "correction_for_the_hole's_images_already_included_eV": 3.68}}, {"line": "Ga 2p3/2", "atom": "Ga4", "which_is": "surface Ga bonded to 3 N, and to C of the species", "atoms_like_it_with_itself": 1, "bond_lengths_ang": {"N": [1.97, 1.97, 2.04], "species C": [1.97]}, "height_over_the_clean_face's_outermost_heavy_atom_ang": 0.2, "binding_energy_eV": {"r²SCAN": 1121.87, "HSE06": 1121.83, "PBEsol": 1121.78}, "shifts": [{"from": "the substrate's own line", "eV": {"r²SCAN": 0.3, "HSE06": 0.32, "PBEsol": 0.29}, "initial-state_part_in_r²SCAN_eV": 0.14, "final-state_part_in_r²SCAN_eV": 0.16}], "in_r²SCAN": {"bader_charge_without_and_with_the_hole_e": [1.51, 1.81], "correction_for_the_hole's_images_already_included_eV": 3.23}}, {"line": "N 1s", "atom": "N5", "which_is": "surface N bonded to 3 Ga, and to Si of the species", "atoms_like_it_with_itself": 1, "bond_lengths_ang": {"Ga": [1.98, 1.99, 2.04], "species Si": [1.74]}, "height_over_the_clean_face's_outermost_heavy_atom_ang": 0.1, "binding_energy_eV": {"r²SCAN": 402.36, "HSE06": 402.37, "PBEsol": 402.58}, "shifts": [{"from": "the substrate's own line", "eV": {"r²SCAN": 0.57, "HSE06": 0.58, "PBEsol": 0.5}, "initial-state_part_in_r²SCAN_eV": 0.24, "final-state_part_in_r²SCAN_eV": 0.33}], "in_r²SCAN": {"bader_charge_without_and_with_the_hole_e": [-1.88, -1.5], "correction_for_the_hole's_images_already_included_eV": 3.25}}], "agreement_of_the_functionals": {"shifts_whose_sign_they_agree_on": 4, "shifts_whose_sign_they_disagree_on": 0, "other_shifts_within_0.1_eV_of_zero_in_one_or_more": 1, "their_mean_span": "0.06 eV, or 10% of the shifts' mean size"}, "clean_face's_top_atoms'_binding_energies_in_r²SCAN_eV": ["N bonded to 3 Ga, 0.0 Å deep: 400.98", "Ga bonded to 3 N, 0.3 Å deep: 1122.21", "Ga bonded to 4 N, 0.8 Å deep: 1121.22", "N bonded to 4 Ga, 0.9 Å deep: 402.21"], "structure": {"about": "In Å, with z along the outward normal. The atoms with lines are numbered, and the rest of the species and the slab's nearest atoms follow.", "cell_ang": [[10.845, 0.0, 0.0], [-4.937, 9.095, 0.0], [0.0, 0.0, 23.0]], "atoms": ["Si1 0.00 0.00 0.00", "C2 1.70 -3.01 0.36", "C3 1.44 0.48 1.06", "Ga4 1.35 -2.45 -1.50", "N5 0.37 -0.66 -1.57", "H -0.67 1.40 -0.28", "H 2.21 1.00 0.49", "H 1.90 -0.41 1.50", "H 1.09 1.12 1.88", "H 2.68 -2.65 0.68", "H 1.74 -4.10 0.38", "H 0.95 -2.67 1.08", "C -1.35 -0.81 0.99", "H -1.03 -1.79 1.36", "H -1.57 -0.17 1.85", "H -2.25 -0.98 0.40", "Ga -1.18 2.22 -1.84", "N 2.99 -2.24 -2.56", "N 0.28 -3.71 -2.56", "Ga -1.32 -0.95 -2.57", "Ga 1.54 0.61 -2.56", "N 3.20 0.79 -1.71", "N -2.37 -2.24 -1.72", "N -2.05 3.81 -1.71", "N 0.59 2.29 -2.60", "N -2.21 0.77 -2.60", "Ga -0.99 5.15 -2.49", "Ga -3.75 3.65 -2.49", "Ga 4.05 -0.80 -1.97", "Ga -1.51 -3.82 -1.97", "N 1.78 0.03 -4.42", "N -0.97 -1.46 -4.42", "Ga 2.71 -1.69 -4.43", "Ga -0.03 -3.17 -4.43", "Ga -4.00 0.76 -1.97"]}, "run_times": ["the ground state of a slab in VASP, in PBEsol and then r²SCAN and then HSE06, with its answer to a field (110 atoms): 1,780 s on 16 vCPUs (AMD EPYC).", "a core hole of a slab in VASP, in PBEsol and then r²SCAN and then HSE06, 5 runs (110 atoms): 1,011 to 1,614 s each on 16 vCPUs (AMD EPYC, Intel Xeon)."]}